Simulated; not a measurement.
{"formula": "SrCaZn4", "space_group": "F-43m", "property": "plasma frequency and Fermi velocity", "method": {"name": "r²SCAN", "program": "The DFT code and BoltzTraP2 26.3.1", "known_error": "In our tests on 28 metals, its plasma frequencies missed the measured ones by 13% in the median and were mostly too high, most of all in the magnets Fe and FeSn, at 1.7 and 2.6 times the measured."}, "notes": ["BoltzTraP2 interpolated the bands from 364 irreducible k-points. The sums over the Fermi surface are at 300 K, without spin–orbit coupling. The plasma frequency is Drude's, unscreened. All electrons are taken to have one mean free path λ, which isn't calculated. Correlations that make electrons heavier are left out."], "caution": "The crystal's structure or ground state is in some doubt; see the notes after the results.", "values": {"plasma_frequency_eV": 5.53, "rms_fermi_velocity_1e5_m_per_s": 6.64, "resistivity_times_mean_free_path_1e-16_ohm_m2": 11.5}, "structure": {"cell": {"a": 7.95}, "sites": [["Sr", "4a", 0, 0, 0], ["Ca", "4c", 0.25, 0.25, 0.25], ["Zn", "16e", 0.6244, 0.6244, 0.6244]], "relaxed_in": "r²SCAN", "starting_structure": "a calculated one from the Alexandria database"}, "ground_state": {"method": "r²SCAN", "program": "dft", "energy_above_hull_meV_per_atom": 69, "magnetic_order": "none"}, "notes_on_the_results": {"notes": ["On their own k-mesh, these sums have 0.55 states per eV and atom at the Fermi level.", "The remaining notes are on the crystal's structure and ground state.", "Another structure of this formula, one from Alexandria in space group Imm2, lies 60 meV per atom below the crystal."]}, "run_times": {"this_property": ["r²SCAN single point with band energies, 3 runs (6 atoms, 7×7×7 k-mesh): from 22 s (bands at 72 k-points) to 31 s (bands at 35 k-points) on 4 vCPUs (Intel Xeon), summing to 81 s.", "r²SCAN single point with band energies, 4 runs (6 atoms, 7×7×7 k-mesh): from 8 s (bands at 364 k-points) to 27 s (bands at 320 k-points) on 16 vCPUs (Intel Xeon), summing to 68 s.", "BoltzTraP2, band interpolation and Boltzmann transport, 4 runs (6 atoms, 6 bands): from 12 s (35 irreducible k-points) to 13 s (364 irreducible k-points) on 4 vCPUs (Intel Xeon), summing to 50 s.", "Together these used 27 vCPU-minutes."]}}